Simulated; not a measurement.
{"series": "Selective deposition: RuCpEt(CO)₂ [dicarbonyl(cyclopentadienyl)(ethyl)ruthenium], with no inhibitor, on two surfaces. The first is bare Ru(0001), and the second is each member in turn", "what_changes": "the second surface", "about": "These values are gathered from the members' own records, and the series may have further members that aren't given here. A pair of members is compared in the methods that have both. The methods disagree on it if two put it in opposite orders, each by more than any stated margin, and it's otherwise too close to tell if one is within that margin. Signs are counted likewise. A percentage is null where the mean size is within the margin. Agreement between methods doesn't show that they're right.", "quantities": [{"quantity": "log₁₀ of the precursor's uptake on the first surface over that on the second, at 250 °C", "methods_and_checks": ["Plane-wave PAW DFT, on periodic slabs. Learned potentials quenched any glass and proposed the poses and paths, and r²SCAN+rVV10 refined the lowest, so it gives the structures, bond lengths and charges. The other functionals' energies are single points on those structures, with hybrids only where the slab has a gap. A lower pose or path may exist, and only a few sorts of first reaction were searched. Rates are by transition-state theory, with the precursor at 10 Pa, and some vibrations only estimated. They can't exceed the collisions, so methods that reach that limit agree whatever their barriers. The precursor's uptake is how often an empty site gains it for at least a second. Where the bound molecule stays that long, every collision is assumed to count, less any that a calculated saddle before that state turns back. Otherwise it's the collisions times the chance of its likeliest reaction that leaves its central atom there. It has a range where a product can fall back or carry that atom off, or where the whole molecule, if it ignored its neighbours, would fill most sites but leaves within a second, as the further step that uses that state up takes a second or no time. Where r²SCAN+rVV10 has a by-product leave within that second, its calculated exit is the further step, and gives no range. A method that gives a member such a range has no value for it, so the tallies leave it out, and can overstate the agreement. An H that splits off on a metal is assumed not to return. rev-vdW-DF2 and optB88-vdW are close kin, so their agreement shows little. A star marks what is bound to the surface, and ·H a molecule or ligand that has taken up a hydrogen. This method's transition states missed our check against measurements: r²SCAN+rVV10 put 18 of 19, mostly of small molecules on silicon and metals, lower against the gas than experiments do, and was off by 0.38 eV on average (76% of their mean size, or 3.7 decades in a rate at 250 °C), and rev-vdW-DF2 by 0.30 eV (59%). A second check judged r²SCAN+rVV10's mean errors by pass marks that we fixed beforehand. Its measurements are mostly of small molecules, and its desorptions mostly of weakly bound ones, near 200 K. The 55 free-energy barriers to desorption from metals were 22% off, mostly too high, which passes, but is no better than guessing one value for all (rev-vdW-DF2 was 30% off, mostly too low, and misses). Without Au and Ag r²SCAN+rVV10's error is 32%, which would miss. The 31 on bare oxides and graphite were 18% off, which passes (rev-vdW-DF2 was 29% off, and misses). The 20 prefactors of desorption were 1.5 decades off, mostly too high, which only just passes, but is no better than guessing one value for all. The 16 free-energy barriers to a first reaction on metals were 26% off, mostly too low, which misses (rev-vdW-DF2 was 26% off, mostly too low, and misses). The 14 free-energy barriers to a layer's decomposition on metals were 51% off, mostly too high, which misses, and is no better than guessing one value for all (rev-vdW-DF2 was 50% off, and misses). The worst was four times too high, in a perfect layer that left its fragments no free site, and 3 more layers gave no value. The 10 chances that a precursor reacts at a collision were 4.2 decades off, too high in 8, which misses, and is no better than guessing one value for all (rev-vdW-DF2 was 4.0 decades off, too high in 8, and misses). About half of those references are our estimates from the dose that saturates a face, whereas the calculation is for its best site. The 12 chances that H₂ or CH₄ reacts at a collision with a metal were 1.6 decades off, too high in 12, which passes (rev-vdW-DF2 was 1.0 decades off, too high in 10, and passes). The 43 full layers' densities were 27% off, which misses. On metals the outcome was right for 42 of 43 molecules that react on heating, and 18 of 27 that leave whole, which misses. Another 5 of its slowest cases hadn't ended. No rate was checked for a precursor of Mo, Ru or Hf, on a native oxide, or for any precursor on a layer. Such calculations failed our test of whether they predict a measured selectivity. A kinetic rule, which we fixed beforehand, turned their energies into a call of growth on one surface, on the other, or with no selectivity. It was right for 22 of 50 published cases (44%), where always saying “no selectivity” is right for 25. Of the 25 selective cases it got 6 and had 3 backwards, and it called 9 of the other 25 selective. Where all the functionals agreed it was right for 19 of 38. On 24 further cases it got 11, as does that same guess. This tests the slabs, the energies and that rule together, and says nothing of any one energy's accuracy. The simpler comparisons of rates that are given here weren't tested themselves, and neither they nor the methods' agreement should be read as a forecast of whether or where a film grows. Each surface is one small, ideal patch, which is taken to stay as it is. A rate is that of the most reactive site that was found, however scarce, so a face with few such sites can seem as reactive as one with many. Steps, grain boundaries, dirt, later reactions, the precursor's decomposition in the gas and the growth of nuclei are left out, so a ratio of first steps' rates isn't a film's selectivity."], "members": [{"member": "AlN(0001), with NH₂ on three in four of the top Al atoms and NH₃ on the rest", "note": "By r²SCAN+rVV10, on Ru(0001) the precursor binds by 3.2 eV and stays, and is assumed to be taken up at every collision, which is an upper limit, as any barrier on its way in is left out. On AlN the precursor is taken up by reacting (RuCpEt(CO)₂ → Ru(C₅H₅)Et(CO)* + CO), at under 10^-10 s⁻¹. On AlN that reaction may have an easier way than the one that is given, so the rate may be too low. Its calculated uptake is at least tenfold faster on Ru(0001) by all 3 methods. Its reaction on AlN has these doubts. Another proposed path, which might be lower, came to nothing in DFT.", "r²SCAN+rVV10": 19.8, "rev-vdW-DF2": 20.7, "optB88-vdW": 17.5}, {"member": "amorphous Al₂O₃ with 7.2 OH per nm²", "note": "By r²SCAN+rVV10, on Ru(0001) the precursor binds by 3.2 eV and stays, and is assumed to be taken up at every collision, which is an upper limit, as any barrier on its way in is left out. On Al₂O₃ the precursor is taken up by reacting (O–H* + RuCpEt(CO)₂ → O–RuEt(CO)₂* + CpH), at about 10^-4 s⁻¹. On Al₂O₃ part of that reaction's way has no calculated top, so the rate may be too high. Its calculated uptake is at least tenfold faster on Ru(0001) by all 3 methods. Its binding on Al₂O₃ has these doubts. One of the face's protons moved to, or well towards, another atom under the bound molecule. The binding includes that, and no barrier to it was searched for. D3's coefficients for Ru switch near these structures, by a step of about 0.11 eV for each such atom, so HSE06-D3(BJ)'s values are less sure. Its reaction on Al₂O₃ has these doubts. ", "r²SCAN+rVV10": 8.4, "rev-vdW-DF2": 10.5, "optB88-vdW": 6.7}, {"member": "amorphous HfO₂ with 6.7 OH per nm²", "note": "By r²SCAN+rVV10, on Ru(0001) the precursor binds by 3.2 eV and stays, and is assumed to be taken up at every collision, which is an upper limit, as any barrier on its way in is left out. On HfO₂ the precursor is taken up by reacting (O–H* + RuCpEt(CO)₂ → O–RuEt(CO)₂* + CpH), at about 10^-5 s⁻¹. On HfO₂ part of that reaction's way has no calculated top, so the rate may be too high. Its calculated uptake is at least tenfold faster on Ru(0001) by all 3 methods. Its binding on HfO₂ has these doubts. D3's coefficients for Ru switch near these structures, by a step of about 0.10 eV for each such atom, so HSE06-D3(BJ)'s values are less sure. Its reaction on HfO₂ has these doubts. A stretch of its way has no located saddle, and a higher one may lie there.", "r²SCAN+rVV10": 8.8, "rev-vdW-DF2": 10.9, "optB88-vdW": 8.0}, {"member": "amorphous SiO₂ with 4.1 OH per nm²", "note": "By r²SCAN+rVV10, on Ru(0001) the precursor binds by 3.2 eV and stays, and is assumed to be taken up at every collision, which is an upper limit, as any barrier on its way in is left out. On SiO₂ the precursor is taken up by reacting (O–H* + RuCpEt(CO)₂ → O–Ru(C₅H₅)(CO)₂* + C₂H₆), at very roughly 10^-2 s⁻¹. On SiO₂ the top is approximate, so the rate is rough. Its calculated uptake is at least tenfold faster on Ru(0001) by all 3 methods. It's over 1 s⁻¹ on both by optB88-vdW. Its binding on SiO₂ has these doubts. D3's coefficients for Ru switch near these structures, by a step of about 0.08 eV for each such atom, so HSE06-D3(BJ)'s values are less sure. Its reaction on SiO₂ has these doubts. Its top is the highest structure on the lowest way through all that DFT's search calculated, and may be no true saddle.", "r²SCAN+rVV10": 6.1, "rev-vdW-DF2": 6.4, "optB88-vdW": 3.5}, {"member": "amorphous Ta₂O₅ with 4.7 OH per nm²", "note": "By r²SCAN+rVV10, on Ru(0001) the precursor binds by 3.2 eV and stays, and is assumed to be taken up at every collision, which is an upper limit, as any barrier on its way in is left out. On Ta₂O₅ the precursor is taken up by reacting (O–H* + RuCpEt(CO)₂ → O–Ru(C₅H₅)(CO)₂* + C₂H₆), at about 10^-1 s⁻¹. Its calculated uptake is at least tenfold faster on Ru(0001) by all 3 methods. It's over 1 s⁻¹ on both by optB88-vdW. Its binding on Ta₂O₅ has these doubts. D3's coefficients for Ru switch near these structures, by a step of about 0.09 eV for each such atom, so HSE06-D3(BJ)'s values are less sure.", "r²SCAN+rVV10": 5.6, "rev-vdW-DF2": 6.5, "optB88-vdW": 3.7}, {"member": "amorphous TiO₂ with 4.1 OH per nm²", "note": "By r²SCAN+rVV10, on Ru(0001) the precursor binds by 3.2 eV and stays, and is assumed to be taken up at every collision, which is an upper limit, as any barrier on its way in is left out. On TiO₂ the precursor is taken up by reacting (O–H* + RuCpEt(CO)₂ → O–Ru(C₅H₅)(CO)₂* + C₂H₆), at about 10^-3 s⁻¹. Its calculated uptake is at least tenfold faster on Ru(0001) by all 3 methods. Its binding on TiO₂ has these doubts. D3's coefficients for Ru switch near these structures, by a step of about 0.11 eV for each such atom, so HSE06-D3(BJ)'s values are less sure.", "r²SCAN+rVV10": 7.0, "rev-vdW-DF2": 7.5, "optB88-vdW": 4.6}, {"member": "hydroxylated monoclinic ZrO₂(-111), with 4.5 bridging OH per nm²", "note": "By r²SCAN+rVV10, on Ru(0001) the precursor binds by 3.2 eV and stays, and is assumed to be taken up at every collision, which is an upper limit, as any barrier on its way in is left out. On ZrO₂ the precursor is taken up by reacting (O–H* + RuCpEt(CO)₂ → O–RuEt(CO)₂* + CpH), at about 10^-8 s⁻¹. On ZrO₂ that reaction may have an easier way than the one that is given, so the rate may be too low. Its calculated uptake is at least tenfold faster on Ru(0001) by all 3 methods. Its binding on ZrO₂ has these doubts. D3's coefficients for Ru switch near these structures, by a step of about 0.12 eV for each such atom, so HSE06-D3(BJ)'s values are less sure. Its reaction on ZrO₂ has these doubts. Its rate has the by-product leave before the product takes its settled form. If the two go together, the reaction may last more readily than its rate says, by up to 3.2 decades in r²SCAN+rVV10 at 250 °C.", "r²SCAN+rVV10": 11.7, "rev-vdW-DF2": 11.7, "optB88-vdW": 9.3}, {"member": "methylated amorphous SiO₂ (a model of SiOCH), with 2.8 Si–CH₃ and 1.4 OH per nm²", "note": "By r²SCAN+rVV10, on Ru(0001) the precursor binds by 3.2 eV and stays, and is assumed to be taken up at every collision, which is an upper limit, as any barrier on its way in is left out. On SiOCH the precursor is taken up by reacting (O–H* + RuCpEt(CO)₂ → O–RuEt(CO)₂* + CpH), at about 10^-8 s⁻¹. Its calculated uptake is at least tenfold faster on Ru(0001) by all 3 methods. Its binding on SiOCH has these doubts. D3's coefficients for Ru switch near these structures, by a step of about 0.09 eV for each such atom, so HSE06-D3(BJ)'s values are less sure.", "r²SCAN+rVV10": 12.3, "rev-vdW-DF2": 11.8, "optB88-vdW": 9.4}, {"member": "β-Si₃N₄(0001) with 6.0 OH and 6.0 NH per nm²", "note": "By r²SCAN+rVV10, on Ru(0001) the precursor binds by 3.2 eV and stays, and is assumed to be taken up at every collision, which is an upper limit, as any barrier on its way in is left out. On hydroxylated Si₃N₄ the precursor is taken up by reacting (O–H* + RuCpEt(CO)₂ → O–Ru(C₅H₅)(CO)₂* + C₂H₆), at about 10^-7 s⁻¹. Its calculated uptake is at least tenfold faster on Ru(0001) by all 3 methods. Its binding on hydroxylated Si₃N₄ has these doubts. D3's coefficients for Ru switch near these structures, by a step of about 0.11 eV for each such atom, so HSE06-D3(BJ)'s values are less sure.", "r²SCAN+rVV10": 11.4, "rev-vdW-DF2": 11.7, "optB88-vdW": 9.6}], "agreement": {"margin": 1.0, "all methods": {"on_each_member's_sign": {"agree": 9, "disagree": 0}, "on_each_pair's_order": {"agree": 26, "disagree": 0, "too_close_to_tell": 10}}, "rev-vdW-DF2 against r²SCAN+rVV10": {"on_each_member's_sign": {"agree": 9, "disagree": 0}, "on_each_pair's_order": {"agree": 26, "disagree": 0, "too_close_to_tell": 10}, "mean_difference": 0.733, "mean_absolute_difference_as_percent_of_the_mean_size": 8.3, "mean_absolute_difference_in_changes_between_members_as_percent_of_their_mean_size": 21.1}, "optB88-vdW against r²SCAN+rVV10": {"on_each_member's_sign": {"agree": 9, "disagree": 0}, "on_each_pair's_order": {"agree": 29, "disagree": 0, "too_close_to_tell": 7}, "mean_difference": -2.09, "mean_absolute_difference_as_percent_of_the_mean_size": 20.6, "mean_absolute_difference_in_changes_between_members_as_percent_of_their_mean_size": 14.6}}}, {"quantity": "the precursor's binding energy on the first clean surface less that on the second, in eV, which is negative where the first binds it more strongly", "methods_and_checks": ["Plane-wave PAW DFT, on periodic slabs. Learned potentials quenched any glass and proposed the poses and paths, and r²SCAN+rVV10 refined the lowest, so it gives the structures, bond lengths and charges. The other functionals' energies are single points on those structures, with hybrids only where the slab has a gap. A lower pose or path may exist, and only a few sorts of first reaction were searched. This method's transition states missed our check against measurements: r²SCAN+rVV10 put 18 of 19, mostly of small molecules on silicon and metals, lower against the gas than experiments do, and was off by 0.38 eV on average (76% of their mean size, or 3.7 decades in a rate at 250 °C), and rev-vdW-DF2 by 0.30 eV (59%). A second check judged r²SCAN+rVV10's mean errors by pass marks that we fixed beforehand. Its measurements are mostly of small molecules, and its desorptions mostly of weakly bound ones, near 200 K. The 55 free-energy barriers to desorption from metals were 22% off, mostly too high, which passes, but is no better than guessing one value for all (rev-vdW-DF2 was 30% off, mostly too low, and misses). Without Au and Ag r²SCAN+rVV10's error is 32%, which would miss. The 31 on bare oxides and graphite were 18% off, which passes (rev-vdW-DF2 was 29% off, and misses). The 20 prefactors of desorption were 1.5 decades off, mostly too high, which only just passes, but is no better than guessing one value for all. The 16 free-energy barriers to a first reaction on metals were 26% off, mostly too low, which misses (rev-vdW-DF2 was 26% off, mostly too low, and misses). The 14 free-energy barriers to a layer's decomposition on metals were 51% off, mostly too high, which misses, and is no better than guessing one value for all (rev-vdW-DF2 was 50% off, and misses). The worst was four times too high, in a perfect layer that left its fragments no free site, and 3 more layers gave no value. The 10 chances that a precursor reacts at a collision were 4.2 decades off, too high in 8, which misses, and is no better than guessing one value for all (rev-vdW-DF2 was 4.0 decades off, too high in 8, and misses). About half of those references are our estimates from the dose that saturates a face, whereas the calculation is for its best site. The 12 chances that H₂ or CH₄ reacts at a collision with a metal were 1.6 decades off, too high in 12, which passes (rev-vdW-DF2 was 1.0 decades off, too high in 10, and passes). The 43 full layers' densities were 27% off, which misses. On metals the outcome was right for 42 of 43 molecules that react on heating, and 18 of 27 that leave whole, which misses. Another 5 of its slowest cases hadn't ended. No rate was checked for a precursor of Mo, Ru or Hf, on a native oxide, or for any precursor on a layer. These are calculated steps on ideal slabs, and no forecast of whether or where a film grows, even where the methods agree. A rule that we built on such steps called 22 of 50 published cases of selective deposition rightly (44%), where always saying “no selectivity” gets 25."], "members": [{"member": "AlN(0001), with NH₂ on three in four of the top Al atoms and NH₃ on the rest", "r²SCAN+rVV10": -2.58, "rev-vdW-DF2": -2.18, "optB88-vdW": -1.8}, {"member": "amorphous Al₂O₃ with 7.2 OH per nm²", "note": "Its binding on Al₂O₃ has these doubts. One of the face's protons moved to, or well towards, another atom under the bound molecule. The binding includes that, and no barrier to it was searched for. D3's coefficients for Ru switch near these structures, by a step of about 0.11 eV for each such atom, so HSE06-D3(BJ)'s values are less sure.", "r²SCAN+rVV10": -2.24, "rev-vdW-DF2": -1.89, "optB88-vdW": -1.49}, {"member": "amorphous HfO₂ with 6.7 OH per nm²", "note": "Its binding on HfO₂ has these doubts. D3's coefficients for Ru switch near these structures, by a step of about 0.10 eV for each such atom, so HSE06-D3(BJ)'s values are less sure.", "r²SCAN+rVV10": -2.18, "rev-vdW-DF2": -1.86, "optB88-vdW": -1.39}, {"member": "amorphous SiO₂ with 4.1 OH per nm²", "note": "Its binding on SiO₂ has these doubts. D3's coefficients for Ru switch near these structures, by a step of about 0.08 eV for each such atom, so HSE06-D3(BJ)'s values are less sure.", "r²SCAN+rVV10": -2.15, "rev-vdW-DF2": -1.75, "optB88-vdW": -1.23}, {"member": "amorphous Ta₂O₅ with 4.7 OH per nm²", "note": "Its binding on Ta₂O₅ has these doubts. D3's coefficients for Ru switch near these structures, by a step of about 0.09 eV for each such atom, so HSE06-D3(BJ)'s values are less sure.", "r²SCAN+rVV10": -2.08, "rev-vdW-DF2": -1.73, "optB88-vdW": -1.24}, {"member": "amorphous TiO₂ with 4.1 OH per nm²", "note": "Its binding on TiO₂ has these doubts. D3's coefficients for Ru switch near these structures, by a step of about 0.11 eV for each such atom, so HSE06-D3(BJ)'s values are less sure.", "r²SCAN+rVV10": -2.26, "rev-vdW-DF2": -1.9, "optB88-vdW": -1.38}, {"member": "hydroxylated monoclinic ZrO₂(-111), with 4.5 bridging OH per nm²", "note": "Its binding on ZrO₂ has these doubts. D3's coefficients for Ru switch near these structures, by a step of about 0.12 eV for each such atom, so HSE06-D3(BJ)'s values are less sure.", "r²SCAN+rVV10": -2.27, "rev-vdW-DF2": -2.0, "optB88-vdW": -1.6}, {"member": "methylated amorphous SiO₂ (a model of SiOCH), with 2.8 Si–CH₃ and 1.4 OH per nm²", "note": "Its binding on SiOCH has these doubts. D3's coefficients for Ru switch near these structures, by a step of about 0.09 eV for each such atom, so HSE06-D3(BJ)'s values are less sure.", "r²SCAN+rVV10": -2.46, "rev-vdW-DF2": -2.02, "optB88-vdW": -1.56}, {"member": "β-Si₃N₄(0001) with 6.0 OH and 6.0 NH per nm²", "note": "Its binding on hydroxylated Si₃N₄ has these doubts. D3's coefficients for Ru switch near these structures, by a step of about 0.11 eV for each such atom, so HSE06-D3(BJ)'s values are less sure.", "r²SCAN+rVV10": -2.49, "rev-vdW-DF2": -2.14, "optB88-vdW": -1.72}], "agreement": {"margin": 0.05, "all methods": {"on_each_member's_sign": {"agree": 9, "disagree": 0}, "on_each_pair's_order": {"agree": 26, "disagree": 0, "too_close_to_tell": 10}}, "rev-vdW-DF2 against r²SCAN+rVV10": {"on_each_member's_sign": {"agree": 9, "disagree": 0}, "on_each_pair's_order": {"agree": 26, "disagree": 0, "too_close_to_tell": 10}, "mean_difference": 0.36, "mean_absolute_difference_as_percent_of_the_mean_size": 15.6, "mean_absolute_difference_in_changes_between_members_as_percent_of_their_mean_size": 28.5}, "optB88-vdW against r²SCAN+rVV10": {"on_each_member's_sign": {"agree": 9, "disagree": 0}, "on_each_pair's_order": {"agree": 28, "disagree": 0, "too_close_to_tell": 8}, "mean_difference": 0.811, "mean_absolute_difference_as_percent_of_the_mean_size": 35.2, "mean_absolute_difference_in_changes_between_members_as_percent_of_their_mean_size": 47.9}}}]}